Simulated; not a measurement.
{"formula": "Ba4MnGa2S6F4", "space_group": "Cmce", "property": "shifts of the vibrations at Γ with pressure", "method": {"name": "harmonic modes at Γ, from force constants by displacements in r²SCAN, in cells with 2% less and more volume, with the shape and atoms relaxed, in the same magnetic order", "program": "The DFT code, with our own scripts for the modes and their slopes", "known_error": "We haven't tested a magnet's slopes against measurement, but in 14 insulators without moments, half of 62 measured slopes, all under 10 cm⁻¹ per GPa, were met within 0.4."}, "notes": ["A Grüneisen parameter is −d ln ν/d ln V, and a slope is that times the frequency over the bulk modulus, both at zero pressure and 0 K.", "Under 50 cm⁻¹ neither a Grüneisen parameter nor a slope counts as a value, since a small error in the forces can change them much.", "In our tests, two codes' Grüneisen parameters differed by up to 0.15 for lines above 170 cm⁻¹, and mostly by up to 0.4 for those from 90 to 150, and none under 90 was compared. For a line near 90 cm⁻¹ that pressure softens fast, they were −5.9 and −4.4.", "Polar modes are taken at their transverse frequencies.", "The magnetic order lowers the symmetry, and so splits some lines. Their means are given.", "The remaining notes are on the crystal's structure and ground state.", "r²SCAN can choose the wrong magnetic order, or give one to a crystal that really has none."], "caution": "The crystal's structure or ground state is in some doubt; see the notes after the results.", "values": {"highest_mode_slope_cm-1_per_GPa": 5.9, "highest_mode_gruneisen_parameter": 0.78, "least_gruneisen_parameter_of_modes_from_50_cm-1": 0.5, "modes": [{"frequency_cm-1": 49, "symmetry": "Au", "allowed_in": "neither Raman nor infrared", "gruneisen_parameter": null, "slope_cm-1_per_GPa": null, "kinetic_energy_and_motion": "Ba 81%"}, {"frequency_cm-1": 53, "symmetry": "B1g", "allowed_in": "Raman", "gruneisen_parameter": 3.7, "slope_cm-1_per_GPa": 3.7, "kinetic_energy_and_motion": "Ba 52%, S 34%"}, {"frequency_cm-1": 59, "symmetry": "Ag", "allowed_in": "Raman", "gruneisen_parameter": 0.6, "slope_cm-1_per_GPa": 0.7, "kinetic_energy_and_motion": "Ba 64%, Ga 15%"}, {"frequency_cm-1": 61, "symmetry": "B1u", "allowed_in": "infrared", "gruneisen_parameter": 0.8, "slope_cm-1_per_GPa": 0.9, "kinetic_energy_and_motion": "Ba 65%"}, {"frequency_cm-1": 65, "symmetry": "B1g", "allowed_in": "Raman", "gruneisen_parameter": 2.8, "slope_cm-1_per_GPa": 3.5, "kinetic_energy_and_motion": "Ba 74%, S 23%"}, {"frequency_cm-1": 68, "symmetry": "B1u", "allowed_in": "infrared", "gruneisen_parameter": 2.4, "slope_cm-1_per_GPa": 3.1, "kinetic_energy_and_motion": "Ba 41%, Ga 22%, S 19%"}, {"frequency_cm-1": 69, "symmetry": "B2u", "allowed_in": "infrared", "gruneisen_parameter": 2.1, "slope_cm-1_per_GPa": 2.8, "kinetic_energy_and_motion": "Ba 61%"}, {"frequency_cm-1": 72, "symmetry": "B2u", "allowed_in": "infrared", "gruneisen_parameter": 1.9, "slope_cm-1_per_GPa": 2.6, "kinetic_energy_and_motion": "Ba 61%"}, {"frequency_cm-1": 74, "symmetry": "B2g", "allowed_in": "Raman", "gruneisen_parameter": 1.4, "slope_cm-1_per_GPa": 2.0, "kinetic_energy_and_motion": "Ba 68%, S 21%"}, {"frequency_cm-1": 80, "symmetry": "B2g", "allowed_in": "Raman", "gruneisen_parameter": 2.0, "slope_cm-1_per_GPa": 3.1, "kinetic_energy_and_motion": "Ba 54%, S 26%, Ga 19%"}, {"frequency_cm-1": 84, "symmetry": "B1g", "allowed_in": "Raman", "gruneisen_parameter": 0.8, "slope_cm-1_per_GPa": 1.4, "kinetic_energy_and_motion": "Ba 93%"}, {"frequency_cm-1": 84, "symmetry": "B3g", "allowed_in": "Raman", "gruneisen_parameter": 0.9, "slope_cm-1_per_GPa": 1.5, "kinetic_energy_and_motion": "Ba 79%"}, {"frequency_cm-1": 84, "symmetry": "Au", "allowed_in": "neither Raman nor infrared", "gruneisen_parameter": 0.7, "slope_cm-1_per_GPa": 1.1, "kinetic_energy_and_motion": "Ba 61%, Mn 36%"}, {"frequency_cm-1": 84, "symmetry": "Ag", "allowed_in": "Raman", "gruneisen_parameter": 1.6, "slope_cm-1_per_GPa": 2.6, "kinetic_energy_and_motion": "Ga 46%, Ba 27%, S 25%"}, {"frequency_cm-1": 84, "symmetry": "B1u", "allowed_in": "infrared", "gruneisen_parameter": 2.1, "slope_cm-1_per_GPa": 3.4, "kinetic_energy_and_motion": "Ba 61%, Mn 26%"}, {"frequency_cm-1": 85, "symmetry": "B3u", "allowed_in": "infrared", "gruneisen_parameter": 1.6, "slope_cm-1_per_GPa": 2.7, "kinetic_energy_and_motion": "Ba 81%"}, {"frequency_cm-1": 85, "symmetry": "B2g", "allowed_in": "Raman", "gruneisen_parameter": 1.3, "slope_cm-1_per_GPa": 2.1, "kinetic_energy_and_motion": "Ba 64%, S 27%"}, {"frequency_cm-1": 87, "symmetry": "B3g", "allowed_in": "Raman", "gruneisen_parameter": 1.0, "slope_cm-1_per_GPa": 1.7, "kinetic_energy_and_motion": "Ba 95%"}, {"frequency_cm-1": 89, "symmetry": "B1g", "allowed_in": "Raman", "gruneisen_parameter": 1.8, "slope_cm-1_per_GPa": 3.0, "kinetic_energy_and_motion": "Ga 35%, Ba 33%, S 32%"}, {"frequency_cm-1": 95, "symmetry": "B3u", "allowed_in": "infrared", "gruneisen_parameter": 0.9, "slope_cm-1_per_GPa": 1.5, "kinetic_energy_and_motion": "Mn 29%, Ba 25%, Ga 25%"}, {"frequency_cm-1": 97, "symmetry": "Au", "allowed_in": "neither Raman nor infrared", "gruneisen_parameter": 1.0, "slope_cm-1_per_GPa": 1.9, "kinetic_energy_and_motion": "S 45%, Ga 43%"}, {"frequency_cm-1": 97, "symmetry": "B1u", "allowed_in": "infrared", "gruneisen_parameter": 1.5, "slope_cm-1_per_GPa": 2.7, "kinetic_energy_and_motion": "Ba 49%, Mn 23%, Ga 15%"}, {"frequency_cm-1": 98, "symmetry": "B2u", "allowed_in": "infrared", "gruneisen_parameter": 0.5, "slope_cm-1_per_GPa": 0.9, "kinetic_energy_and_motion": "Ga 52%, Mn 30%, S 16%"}, {"frequency_cm-1": 106, "symmetry": "B3u", "allowed_in": "infrared", "gruneisen_parameter": 0.6, "slope_cm-1_per_GPa": 1.2, "kinetic_energy_and_motion": "Ba 72%, Mn 24%"}, {"frequency_cm-1": 109, "symmetry": "B3g", "allowed_in": "Raman", "gruneisen_parameter": 1.5, "slope_cm-1_per_GPa": 3.1, "kinetic_energy_and_motion": "Ga 50%, S 27%, Ba 22%"}, {"frequency_cm-1": 109, "symmetry": "B2g", "allowed_in": "Raman", "gruneisen_parameter": 1.3, "slope_cm-1_per_GPa": 2.7, "kinetic_energy_and_motion": "Ba 96%"}, {"frequency_cm-1": 112, "symmetry": "B3u", "allowed_in": "infrared", "gruneisen_parameter": 0.6, "slope_cm-1_per_GPa": 1.4, "kinetic_energy_and_motion": "Ba 48%, Mn 38%"}, {"frequency_cm-1": 113, "symmetry": "Au", "allowed_in": "neither Raman nor infrared", "gruneisen_parameter": 0.6, "slope_cm-1_per_GPa": 1.3, "kinetic_energy_and_motion": "Mn 51%, Ba 30%, S 16%"}, {"frequency_cm-1": 115, "symmetry": "B2u", "allowed_in": "infrared", "gruneisen_parameter": 3.0, "slope_cm-1_per_GPa": 6.5, "kinetic_energy_and_motion": "Ba 55%, Mn 23%, S 19%"}, {"frequency_cm-1": 122, "symmetry": "Ag", "allowed_in": "Raman", "gruneisen_parameter": 0.7, "slope_cm-1_per_GPa": 1.6, "kinetic_energy_and_motion": "Ba 38%, Ga 33%, S 28%"}, {"frequency_cm-1": 122, "symmetry": "B3g", "allowed_in": "Raman", "gruneisen_parameter": 1.4, "slope_cm-1_per_GPa": 3.3, "kinetic_energy_and_motion": "Ba 87%"}, {"frequency_cm-1": 129, "symmetry": "Au", "allowed_in": "neither Raman nor infrared", "gruneisen_parameter": 1.2, "slope_cm-1_per_GPa": 2.9, "kinetic_energy_and_motion": "Ba 95%"}, {"frequency_cm-1": 131, "symmetry": "Ag", "allowed_in": "Raman", "gruneisen_parameter": 1.5, "slope_cm-1_per_GPa": 3.7, "kinetic_energy_and_motion": "Ba 63%, S 19%, Ga 18%"}, {"frequency_cm-1": 133, "symmetry": "B1g", "allowed_in": "Raman", "gruneisen_parameter": 2.3, "slope_cm-1_per_GPa": 5.8, "kinetic_energy_and_motion": "S 55%, Ba 31%"}, {"frequency_cm-1": 138, "symmetry": "Ag", "allowed_in": "Raman", "gruneisen_parameter": 1.6, "slope_cm-1_per_GPa": 4.2, "kinetic_energy_and_motion": "Ba 96%"}, {"frequency_cm-1": 141, "symmetry": "B2u", "allowed_in": "infrared", "gruneisen_parameter": 1.5, "slope_cm-1_per_GPa": 4.1, "kinetic_energy_and_motion": "Mn 57%, Ba 30%"}, {"frequency_cm-1": 144, "symmetry": "B3g", "allowed_in": "Raman", "gruneisen_parameter": 1.0, "slope_cm-1_per_GPa": 2.7, "kinetic_energy_and_motion": "S 59%, Ga 36%"}, {"frequency_cm-1": 146, "symmetry": "B1u", "allowed_in": "infrared", "gruneisen_parameter": 1.1, "slope_cm-1_per_GPa": 3.0, "kinetic_energy_and_motion": "S 52%, Mn 44%"}, {"frequency_cm-1": 147, "symmetry": "Au", "allowed_in": "neither Raman nor infrared", "gruneisen_parameter": 1.6, "slope_cm-1_per_GPa": 4.3, "kinetic_energy_and_motion": "S 79%"}, {"frequency_cm-1": 151, "symmetry": "B3u", "allowed_in": "infrared", "gruneisen_parameter": 2.0, "slope_cm-1_per_GPa": 5.7, "kinetic_energy_and_motion": "S 82%"}, {"frequency_cm-1": 153, "symmetry": "B2g", "allowed_in": "Raman", "gruneisen_parameter": 1.2, "slope_cm-1_per_GPa": 3.6, "kinetic_energy_and_motion": "S 69%, Ga 25%"}, {"frequency_cm-1": 156, "symmetry": "B1u", "allowed_in": "infrared", "gruneisen_parameter": 3.0, "slope_cm-1_per_GPa": 9.0, "kinetic_energy_and_motion": "S 49%, Mn 44%"}, {"frequency_cm-1": 160, "symmetry": "B2u", "allowed_in": "infrared", "gruneisen_parameter": 1.3, "slope_cm-1_per_GPa": 4.0, "kinetic_energy_and_motion": "Mn 35%, S 23%, Ga 18%"}, {"frequency_cm-1": 163, "symmetry": "B1g", "allowed_in": "Raman", "gruneisen_parameter": 1.6, "slope_cm-1_per_GPa": 5.0, "kinetic_energy_and_motion": "S 93%"}, {"frequency_cm-1": 164, "symmetry": "B2g", "allowed_in": "Raman", "gruneisen_parameter": 1.7, "slope_cm-1_per_GPa": 5.3, "kinetic_energy_and_motion": "S 87%"}, {"frequency_cm-1": 165, "symmetry": "B1u", "allowed_in": "infrared", "gruneisen_parameter": 0.5, "slope_cm-1_per_GPa": 1.4, "kinetic_energy_and_motion": "S 53%, Ga 27%, Mn 19%"}, {"frequency_cm-1": 171, "symmetry": "B2u", "allowed_in": "infrared", "gruneisen_parameter": 1.21, "slope_cm-1_per_GPa": 3.9, "kinetic_energy_and_motion": "S 65%, Ga 23%"}, {"frequency_cm-1": 176, "symmetry": "B3u", "allowed_in": "infrared", "gruneisen_parameter": 1.39, "slope_cm-1_per_GPa": 4.7, "kinetic_energy_and_motion": "S 93%"}, {"frequency_cm-1": 177, "symmetry": "Ag", "allowed_in": "Raman", "gruneisen_parameter": 0.56, "slope_cm-1_per_GPa": 1.9, "kinetic_energy_and_motion": "S 68%, Ga 31%"}, {"frequency_cm-1": 181, "symmetry": "B2u", "allowed_in": "infrared", "gruneisen_parameter": 1.68, "slope_cm-1_per_GPa": 5.8, "kinetic_energy_and_motion": "F 72%, S 16%"}, {"frequency_cm-1": 181, "symmetry": "B1u", "allowed_in": "infrared", "gruneisen_parameter": 1.97, "slope_cm-1_per_GPa": 6.8, "kinetic_energy_and_motion": "F 90%"}, {"frequency_cm-1": 185, "symmetry": "Au", "allowed_in": "neither Raman nor infrared", "gruneisen_parameter": 1.04, "slope_cm-1_per_GPa": 3.7, "kinetic_energy_and_motion": "S 76%"}, {"frequency_cm-1": 187, "symmetry": "B1g", "allowed_in": "Raman", "gruneisen_parameter": 2.11, "slope_cm-1_per_GPa": 7.5, "kinetic_energy_and_motion": "F 100%"}, {"frequency_cm-1": 188, "symmetry": "B2u", "allowed_in": "infrared", "gruneisen_parameter": 1.23, "slope_cm-1_per_GPa": 4.4, "kinetic_energy_and_motion": "S 44%, F 34%"}, {"frequency_cm-1": 188, "symmetry": "B3g", "allowed_in": "Raman", "gruneisen_parameter": 0.77, "slope_cm-1_per_GPa": 2.8, "kinetic_energy_and_motion": "S 94%"}, {"frequency_cm-1": 193, "symmetry": "B2g", "allowed_in": "Raman", "gruneisen_parameter": 1.7, "slope_cm-1_per_GPa": 6.2, "kinetic_energy_and_motion": "S 94%"}, {"frequency_cm-1": 194, "symmetry": "Ag", "allowed_in": "Raman", "gruneisen_parameter": 1.02, "slope_cm-1_per_GPa": 3.7, "kinetic_energy_and_motion": "S 58%, F 26%"}, {"frequency_cm-1": 198, "symmetry": "B3g", "allowed_in": "Raman", "gruneisen_parameter": 1.24, "slope_cm-1_per_GPa": 4.7, "kinetic_energy_and_motion": "F 35%, S 33%, Ga 30%"}, {"frequency_cm-1": 198, "symmetry": "Ag", "allowed_in": "Raman", "gruneisen_parameter": 2.16, "slope_cm-1_per_GPa": 8.2, "kinetic_energy_and_motion": "F 80%"}, {"frequency_cm-1": 199, "symmetry": "B1u", "allowed_in": "infrared", "gruneisen_parameter": 1.88, "slope_cm-1_per_GPa": 7.1, "kinetic_energy_and_motion": "F 66%, Ga 21%"}, {"frequency_cm-1": 200, "symmetry": "Au", "allowed_in": "neither Raman nor infrared", "gruneisen_parameter": 1.65, "slope_cm-1_per_GPa": 6.3, "kinetic_energy_and_motion": "S 92%"}, {"frequency_cm-1": 200, "symmetry": "B2u", "allowed_in": "infrared", "gruneisen_parameter": 2.25, "slope_cm-1_per_GPa": 8.6, "kinetic_energy_and_motion": "F 85%"}, {"frequency_cm-1": 203, "symmetry": "B3u", "allowed_in": "infrared", "gruneisen_parameter": 1.63, "slope_cm-1_per_GPa": 6.3, "kinetic_energy_and_motion": "S 50%, F 38%"}, {"frequency_cm-1": 203, "symmetry": "B3g", "allowed_in": "Raman", "gruneisen_parameter": 1.76, "slope_cm-1_per_GPa": 6.8, "kinetic_energy_and_motion": "F 72%, S 15%"}, {"frequency_cm-1": 205, "symmetry": "B1u", "allowed_in": "infrared", "gruneisen_parameter": 1.34, "slope_cm-1_per_GPa": 5.2, "kinetic_energy_and_motion": "Ga 38%, F 30%, S 22%"}, {"frequency_cm-1": 206, "symmetry": "B2g", "allowed_in": "Raman", "gruneisen_parameter": 1.72, "slope_cm-1_per_GPa": 6.7, "kinetic_energy_and_motion": "F 98%"}, {"frequency_cm-1": 207, "symmetry": "B1g", "allowed_in": "Raman", "gruneisen_parameter": 1.51, "slope_cm-1_per_GPa": 5.9, "kinetic_energy_and_motion": "S 64%, F 19%"}, {"frequency_cm-1": 209, "symmetry": "B1u", "allowed_in": "infrared", "gruneisen_parameter": 1.9, "slope_cm-1_per_GPa": 7.5, "kinetic_energy_and_motion": "F 89%"}, {"frequency_cm-1": 209, "symmetry": "B3u", "allowed_in": "infrared", "gruneisen_parameter": 1.44, "slope_cm-1_per_GPa": 5.7, "kinetic_energy_and_motion": "F 67%, S 22%"}, {"frequency_cm-1": 210, "symmetry": "B3g", "allowed_in": "Raman", "gruneisen_parameter": 1.38, "slope_cm-1_per_GPa": 5.5, "kinetic_energy_and_motion": "F 84%"}, {"frequency_cm-1": 211, "symmetry": "Ag", "allowed_in": "Raman", "gruneisen_parameter": 1.35, "slope_cm-1_per_GPa": 5.4, "kinetic_energy_and_motion": "F 84%"}, {"frequency_cm-1": 217, "symmetry": "B3u", "allowed_in": "infrared", "gruneisen_parameter": 2.13, "slope_cm-1_per_GPa": 8.8, "kinetic_energy_and_motion": "F 98%"}, {"frequency_cm-1": 226, "symmetry": "Au", "allowed_in": "neither Raman nor infrared", "gruneisen_parameter": 1.29, "slope_cm-1_per_GPa": 5.5, "kinetic_energy_and_motion": "F 89%"}, {"frequency_cm-1": 227, "symmetry": "B1g", "allowed_in": "Raman", "gruneisen_parameter": 1.6, "slope_cm-1_per_GPa": 6.9, "kinetic_energy_and_motion": "F 84%"}, {"frequency_cm-1": 235, "symmetry": "B1g", "allowed_in": "Raman", "gruneisen_parameter": 1.69, "slope_cm-1_per_GPa": 7.5, "kinetic_energy_and_motion": "F 91%"}, {"frequency_cm-1": 248, "symmetry": "B2g", "allowed_in": "Raman", "gruneisen_parameter": 1.31, "slope_cm-1_per_GPa": 6.2, "kinetic_energy_and_motion": "F 98%"}, {"frequency_cm-1": 256, "symmetry": "B3g", "allowed_in": "Raman", "gruneisen_parameter": 1.61, "slope_cm-1_per_GPa": 7.8, "kinetic_energy_and_motion": "F 84%"}, {"frequency_cm-1": 262, "symmetry": "B3u", "allowed_in": "infrared", "gruneisen_parameter": 1.26, "slope_cm-1_per_GPa": 6.3, "kinetic_energy_and_motion": "F 68%, S 26%"}, {"frequency_cm-1": 270, "symmetry": "B1g", "allowed_in": "Raman", "gruneisen_parameter": 1.1, "slope_cm-1_per_GPa": 5.6, "kinetic_energy_and_motion": "F 89%"}, {"frequency_cm-1": 272, "symmetry": "Au", "allowed_in": "neither Raman nor infrared", "gruneisen_parameter": 1.41, "slope_cm-1_per_GPa": 7.3, "kinetic_energy_and_motion": "F 95%"}, {"frequency_cm-1": 273, "symmetry": "B2u", "allowed_in": "infrared", "gruneisen_parameter": 1.0, "slope_cm-1_per_GPa": 5.2, "kinetic_energy_and_motion": "F 71%, S 16%"}, {"frequency_cm-1": 274, "symmetry": "B1u", "allowed_in": "infrared", "gruneisen_parameter": 1.33, "slope_cm-1_per_GPa": 6.9, "kinetic_energy_and_motion": "F 92%"}, {"frequency_cm-1": 279, "symmetry": "B2g", "allowed_in": "Raman", "gruneisen_parameter": 1.2, "slope_cm-1_per_GPa": 6.4, "kinetic_energy_and_motion": "F 95%"}, {"frequency_cm-1": 305, "symmetry": "Ag", "allowed_in": "Raman", "gruneisen_parameter": 1.4, "slope_cm-1_per_GPa": 8.1, "kinetic_energy_and_motion": "S 90%; stretches Ga–S"}, {"frequency_cm-1": 306, "symmetry": "B2u", "allowed_in": "infrared", "gruneisen_parameter": 1.57, "slope_cm-1_per_GPa": 9.1, "kinetic_energy_and_motion": "S 80%; stretches Ga–S"}, {"frequency_cm-1": 331, "symmetry": "B1u", "allowed_in": "infrared", "gruneisen_parameter": 0.73, "slope_cm-1_per_GPa": 4.6, "kinetic_energy_and_motion": "S 88%; stretches Ga–S"}, {"frequency_cm-1": 332, "symmetry": "B3g", "allowed_in": "Raman", "gruneisen_parameter": 0.89, "slope_cm-1_per_GPa": 5.6, "kinetic_energy_and_motion": "S 92%; stretches Ga–S"}, {"frequency_cm-1": 336, "symmetry": "B1u", "allowed_in": "infrared", "gruneisen_parameter": 0.99, "slope_cm-1_per_GPa": 6.3, "kinetic_energy_and_motion": "S 70%, Ga 27%; stretches Ga–S"}, {"frequency_cm-1": 336, "symmetry": "B2u", "allowed_in": "infrared", "gruneisen_parameter": 0.69, "slope_cm-1_per_GPa": 4.4, "kinetic_energy_and_motion": "S 83%, Ga 17%; stretches Ga–S"}, {"frequency_cm-1": 338, "symmetry": "Ag", "allowed_in": "Raman", "gruneisen_parameter": 0.72, "slope_cm-1_per_GPa": 4.6, "kinetic_energy_and_motion": "S 84%, Ga 16%; stretches Ga–S"}, {"frequency_cm-1": 359, "symmetry": "B1u", "allowed_in": "infrared", "gruneisen_parameter": 0.76, "slope_cm-1_per_GPa": 5.2, "kinetic_energy_and_motion": "S 90%; stretches Ga–S"}, {"frequency_cm-1": 359, "symmetry": "B3g", "allowed_in": "Raman", "gruneisen_parameter": 0.72, "slope_cm-1_per_GPa": 4.9, "kinetic_energy_and_motion": "S 75%, Ga 22%; stretches Ga–S"}, {"frequency_cm-1": 369, "symmetry": "B2u", "allowed_in": "infrared", "gruneisen_parameter": 0.63, "slope_cm-1_per_GPa": 4.4, "kinetic_energy_and_motion": "S 84%; stretches Ga–S"}, {"frequency_cm-1": 369, "symmetry": "B2g", "allowed_in": "Raman", "gruneisen_parameter": 0.92, "slope_cm-1_per_GPa": 6.4, "kinetic_energy_and_motion": "S 68%, Ga 30%; stretches Ga–S"}, {"frequency_cm-1": 370, "symmetry": "B3g", "allowed_in": "Raman", "gruneisen_parameter": 0.6, "slope_cm-1_per_GPa": 4.2, "kinetic_energy_and_motion": "S 79%, Ga 16%; stretches Ga–S"}, {"frequency_cm-1": 370, "symmetry": "B1g", "allowed_in": "Raman", "gruneisen_parameter": 0.92, "slope_cm-1_per_GPa": 6.5, "kinetic_energy_and_motion": "S 68%, Ga 31%; stretches Ga–S"}, {"frequency_cm-1": 376, "symmetry": "Ag", "allowed_in": "Raman", "gruneisen_parameter": 0.6, "slope_cm-1_per_GPa": 4.3, "kinetic_energy_and_motion": "S 86%; stretches Ga–S"}, {"frequency_cm-1": 386, "symmetry": "Au", "allowed_in": "neither Raman nor infrared", "gruneisen_parameter": 0.76, "slope_cm-1_per_GPa": 5.6, "kinetic_energy_and_motion": "S 67%, Ga 28%; stretches Ga–S"}, {"frequency_cm-1": 396, "symmetry": "B3u", "allowed_in": "infrared", "gruneisen_parameter": 0.78, "slope_cm-1_per_GPa": 5.9, "kinetic_energy_and_motion": "S 64%, Ga 28%; stretches Ga–S"}], "bulk_modulus_GPa": 53, "percent_change_of_axes_for_1_percent_of_volume": {"a": 0.3, "b": 0.26, "c": 0.44}}, "structure": {"cell": {"a": 18.794, "b": 6.157, "c": 12.826}, "sites": [["Ba", "16g", 0.1724, 0.2341, 0.3744], ["Mn", "4a", 0, 0, 0], ["Ga", "8f", 0, 0.1438, 0.6737], ["S", "8f", 0, 0.2305, 0.3431], ["S", "16g", 0.1, 0.2235, 0.1029], ["F", "8d", 0.2475, 0, 0], ["F", "8e", 0.25, 0.4827, 0.25]], "relaxed_in": "r²SCAN", "starting_structure": "a measured one from the Crystallography Open Database"}, "ground_state": {"method": "r²SCAN", "program": "dft", "energy_above_hull_meV_per_atom": 0, "magnetic_order": "antiferromagnetic"}, "notes_on_the_results": {"notes": ["A separate calculation of its harmonic spectrum, by frozen waves, found no imaginary mode at its own wavevectors.", "The remaining notes are on the crystal's structure and ground state.", "Without a U, the gap in r²SCAN of a compound with moments on an open d shell can be several times too narrow."]}, "run_times": {"this_property": ["r²SCAN relaxation in a fixed cell, 9 runs (68 atoms, 24 k-points, spin-polarised): from 2.0 min (2 steps) to 4.5 min (5 steps) on 16 vCPUs (AMD EPYC), summing to 27 min.", "r²SCAN finite-difference Γ-point phonons with their ground state, 3 runs (68 atoms, 12 k-points, spin-polarised): 71 min to 2.7 h each on 16 vCPUs (AMD EPYC), summing to 5.1 h.", "Together these used 89 vCPU-hours."]}}